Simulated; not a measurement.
{"formula": "C14H26Mo2N3NaO17", "space_group": "P1", "property": "refractive index and optical absorption", "method": {"name": "r²SCAN+U+rVV10 by independent particles, moved to HSE06's gap, without excitons, local fields, phonons or spin–orbit coupling", "program": "dft", "known_error": "We have no test on magnets, and in our tests on 54 other crystals with direct gaps over 1.2 eV, it missed the refractive index measured below the gap by 3% on average."}, "notes": ["In a magnet one shift for all transitions is crude, and those within an ion's own shell, which colour many such crystals, are missing.", "The onsets share the error of HSE06's gap. In our tests on 25 oxides of early transition metals to which it gave 2 to 4 eV, HSE06 missed the measured gap, mostly an edge of absorption, by 0.4 eV on average, and was usually too wide.", "Coordinates of k are in the reciprocal axes of the conventional cell.", "The remaining notes are on the crystal's structure and ground state.", "A U works against bonds between atoms of Mo or W, and favours moments in their place. There are such bonds in this crystal, whose energy above the hull may therefore be much too high, unless the competing phases have them too.", "r²SCAN+U+rVV10 can choose the wrong magnetic order, or give one to a crystal that really has none."], "caution": "The crystal's structure or ground state is in some doubt; see the notes after the results.", "values": {"refractive_index_at_long_wavelengths": 1.75, "electronic_permittivity": 3.07, "refractive_index_at_589_nm": 1.8, "refractive_index_at_589_nm_by_polarisation": {"at 33° from a": 1.73, "at 47° from b": 1.79, "at 19° from c": 1.87}, "birefringence_at_long_wavelengths": 0.105, "birefringence_at_589_nm": 0.147, "abbe_number": 21, "onset_of_direct_absorption_at_1_per_μm_eV": 3.69, "onset_above_band_gap_eV": 0.01, "onset_of_direct_absorption_at_10_per_μm_eV": 3.69, "direct_absorption_at_589_nm_per_μm": 0, "efficiency_of_an_ideal_solar_cell_0.5_μm_thick_by_direct_absorption_percent": 0.6}, "structure": {"cell": {"a": 7.416, "b": 7.636, "c": 10.782, "alpha": 71.83, "beta": 75.94, "gamma": 83.44}, "sites": [["Na", "1a", -0.0007, -0.0076, -0.0061], ["Mo", "1a", 0.7781, 0.5606, 0.2988], ["Mo", "1a", 0.8659, 0.6212, 0.4974], ["C", "1a", 0.3604, 0.5538, 0.2917], ["C", "1a", 0.3701, 0.9873, 0.1167], ["C", "1a", 0.4186, 0.3523, 0.3298], ["C", "1a", 0.4736, 0.283, 0.5516], ["C", "1a", 0.4871, 0.8615, 0.2073], ["C", "1a", 0.4959, 0.5402, 0.715], ["C", "1a", 0.5552, 0.6432, 0.0681], ["C", "1a", 0.5665, 0.7237, 0.7057], ["C", "1a", 0.5909, 0.2527, 0.6544], ["C", "1a", 0.6733, 0.1456, 0.3872], ["C", "1a", 0.713, 0.7557, 0.9712], ["C", "1a", 0.7517, 0.3472, 0.789], ["C", "1a", 0.7969, 0.1899, 0.2476], ["C", "1a", 0.9602, 0.3618, 0.7468], ["O", "1a", 0.021, 0.7917, 0.423], ["O", "1a", 0.0271, 0.4707, 0.6311], ["O", "1a", 0.0573, 0.2754, 0.8266], ["O", "1a", 0.0783, 0.0647, 0.5397], ["O", "1a", 0.1014, 0.8749, 0.7959], ["O", "1a", 0.1678, 0.4037, 0.0008], ["O", "1a", 0.2692, 0.9383, 0.0612], ["O", "1a", 0.3886, 0.16, 0.1095], ["O", "1a", 0.4683, 0.8281, 0.7641], ["O", "1a", 0.6423, 0.68, 0.4285], ["O", "1a", 0.7203, 0.9208, 0.9542], ["O", "1a", 0.7314, 0.7614, 0.6345], ["O", "1a", 0.8378, 0.6588, 0.9083], ["O", "1a", 0.8459, 0.0746, 0.1877], ["O", "1a", 0.846, 0.3601, 0.1977], ["O", "1a", 0.9113, 0.7071, 0.1647], ["O", "1a", 0.927, 0.4143, 0.4236], ["N", "1a", 0.5208, 0.6666, 0.2048], ["N", "1a", 0.5677, 0.3142, 0.4075], ["N", "1a", 0.6538, 0.4174, 0.6771], ["H", "1a", 0.0228, 0.1843, 0.4978], ["H", "1a", 0.0506, 0.404, 0.0667], ["H", "1a", 0.0554, 0.9781, 0.4959], ["H", "1a", 0.0898, 0.9534, 0.7064], ["H", "1a", 0.1311, 0.3713, 0.9296], ["H", "1a", 0.2348, 0.8397, 0.7901], ["H", "1a", 0.2453, 0.5796, 0.2402], ["H", "1a", 0.2945, 0.2496, 0.0619], ["H", "1a", 0.2993, 0.269, 0.3889], ["H", "1a", 0.3135, 0.6008, 0.3803], ["H", "1a", 0.3698, 0.3949, 0.5572], ["H", "1a", 0.3949, 0.1577, 0.5817], ["H", "1a", 0.4027, 0.5691, 0.6461], ["H", "1a", 0.4148, 0.4794, 0.816], ["H", "1a", 0.4166, 0.8579, 0.3095], ["H", "1a", 0.4298, 0.6867, 0.0282], ["H", "1a", 0.4708, 0.3058, 0.2414], ["H", "1a", 0.5045, 0.1744, 0.7494], ["H", "1a", 0.5806, 0.0353, 0.4025], ["H", "1a", 0.5885, 0.4982, 0.0769], ["H", "1a", 0.6188, 0.9257, 0.1867], ["H", "1a", 0.7142, 0.1638, 0.6354], ["H", "1a", 0.7086, 0.4301, 0.8583], ["H", "1a", 0.7172, 0.2053, 0.8457], ["H", "1a", 0.7617, 0.0935, 0.4594], ["H", "1a", 0.9484, 0.7407, 0.8531]], "relaxed_in": "r²SCAN+U+rVV10 (U = 2.7 eV on Mo)", "starting_structure": "a measured one from the Crystallography Open Database"}, "ground_state": {"method": "r²SCAN+U+rVV10", "program": "dft", "energy_above_hull_meV_per_atom": 161, "magnetic_order": "ferrimagnetic"}, "notes_on_the_results": {"notes": ["Every transition is moved up by 0.55 eV, which makes the least direct gap 3.69 eV, as in HSE06. That is also its band gap, to within 0.02 eV.", "The transition across r²SCAN+U+rVV10's least direct gap, at the zone-boundary point k = (0, 0.5, 0.5), is weak: its Kane energy 2|p|²/m is 0.71 eV, as a mean over polarisations. The first transition at that point whose mean Kane energy is 1 eV or more lies 2.03 eV higher. But absorption is strong just above that gap, so the transition across the least direct gap doesn't describe the edge.", "Some polarisation reaches 1 per μm at 3.69 eV, and at 4.44 eV all of them do, a spread of 0.75 eV. The first polarisation lies at 12° from c and the last at 46° from a, 89° apart. In between, the strongest absorption falls back to 0.16 per μm, at 4.31 eV.", "Up to 11 eV, the mean ε₂, smoothed by 0.1 eV, has peaks of 0.80 at 4.5 eV, 1.7 at 5.8 eV and 2.9 at 7.6 eV.", "HSE06 loses the moments that r²SCAN+U+rVV10 has, so its gap is that of a state without any.", "The remaining notes are on the crystal's structure and ground state.", "Where a spin is spread over several atoms, as here, the gap in r²SCAN+U+rVV10 was mostly from a tenth to nearly all of HSE06's in our tests."]}, "run_times": {"this_property": ["HSE06 single point with band energies (63 atoms, 12 k-points, bands at 6 k-points, spin-polarised): 1.7 min on 16 vCPUs (AMD EPYC).", "r²SCAN+U+rVV10 single point with independent-particle optics (63 atoms, 75 k-points, 271 bands, k·p interpolation between the k-points, spin-polarised): 8.9 min on 16 vCPUs (Intel Xeon).", "r²SCAN+U+rVV10 single point with independent-particle optics (63 atoms, 75 k-points, 1 k-point for the optics, 96 empty bands, spin-polarised): 3.0 min on 16 vCPUs (AMD EPYC).", "Together these used 3.6 vCPU-hours."]}}